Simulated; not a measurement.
{"series": "Core levels of the products of the adsorption of compounds of Ta on bare AlN(10-10)", "what_changes": "the ligands", "about": "These values are gathered from the members' own records, and the series may have further members that aren't given here. A pair of members is compared in the methods that have both. The methods disagree on it if two put it in opposite orders, each by more than any stated margin, and it's otherwise too close to tell if one is within that margin. Signs are counted likewise. A percentage is null where the mean size is within the margin. Agreement between methods doesn't show that they're right.", "quantities": [{"quantity": "Ta 4f7/2 binding energy from the clean face's vacuum level, in eV", "methods_and_checks": ["Plane-wave PAW DFT in VASP 6.6.1, as the difference of total energies with and without a core hole, corrected on a surface for the hole's periodic images. Each functional takes the same structure, which r²SCAN+rVV10 in our DFT code relaxed, mostly from a learned potential's proposal. Each element's binding energies are tied to one measured line, so the functionals' agreement on their size shows little, and it's their changes between members that test them. The runs have a frozen core, and on our test molecules r²SCAN's 2p shifts of Al, Si, P and S were on average 6 to 7% larger than all-electron PySCF's, by up to 0.6 eV, and some metals' were off by as large a share or more. A small shift whose initial- and final-state parts nearly cancel can be off by a larger one. A member with unlike atoms of an element gives the sort that its note names. Unless the quantity names an element, that atom can be of another element from one member to the next, as the one that binds comes first. Outside metals each face has its own zero, its vacuum level, so a change of binding energy between faces includes that of their potentials, and spectra wouldn't show it as it stands. Members can differ in their site and coverage, and their own records have the known errors."], "members": [{"member": "TaCl5", "note": "4f7/2 of Ta in Cl4Ta, bonded to 4 Cl, and to 2 N of the surface; its sort is unchecked against measurements", "r²SCAN": 30.83, "HSE06": 30.77, "PBEsol": 30.34}, {"member": "Ta(NMe2)5", "note": "4f7/2 of Ta in C8H24N4Ta, bonded to 4 N, and to N of the surface; its own record has a doubt; its sort is unchecked against measurements. Its energy was slow to settle, probably as electrons drifted into a level that the hole pulls down, so every functional's value may include some or all of that transfer. Its values, but for PBEsol's, are from a second start, which stops sooner, with less transfer of electrons, and where a transfer is real the first may be the better.", "HSE06": 31.04, "PBEsol": 30.48}]}, {"quantity": "shift of the named atom's line from the free molecule's, in eV", "methods_and_checks": ["Plane-wave PAW DFT in VASP 6.6.1, as the difference of total energies with and without a core hole, corrected on a surface for the hole's periodic images. Each functional takes the same structure, which r²SCAN+rVV10 in our DFT code relaxed, mostly from a learned potential's proposal. Each element's binding energies are tied to one measured line, so the functionals' agreement on their size shows little, and it's their changes between members that test them. The runs have a frozen core, and on our test molecules r²SCAN's 2p shifts of Al, Si, P and S were on average 6 to 7% larger than all-electron PySCF's, by up to 0.6 eV, and some metals' were off by as large a share or more. A small shift whose initial- and final-state parts nearly cancel can be off by a larger one. A member with unlike atoms of an element gives the sort that its note names. Unless the quantity names an element, that atom can be of another element from one member to the next, as the one that binds comes first. Outside metals each face has its own zero, its vacuum level, so a change of binding energy between faces includes that of their potentials, and spectra wouldn't show it as it stands. Members can differ in their site and coverage, and their own records have the known errors."], "members": [{"member": "TaCl5", "note": "4f7/2 of Ta in Cl4Ta, bonded to 4 Cl, and to 2 N of the surface; counted from free TaCl5's Ta bonded to 5 Cl; its sort is unchecked against measurements", "r²SCAN": -3.02, "HSE06": -3.08, "PBEsol": -2.91}, {"member": "Ta(NMe2)5", "note": "4f7/2 of Ta in C8H24N4Ta, bonded to 4 N, and to N of the surface; counted from free Ta(NMe2)5's Ta bonded to 5 N; its own record has a doubt; its sort is unchecked against measurements. Its energy was slow to settle, probably as electrons drifted into a level that the hole pulls down, so every functional's value may include some or all of that transfer. Its values, but for PBEsol's, are from a second start, which stops sooner, with less transfer of electrons, and where a transfer is real the first may be the better.", "HSE06": 1.7, "PBEsol": 1.58}]}, {"quantity": "shift from the substrate's own line, of a surface atom that the species has changed, in eV", "methods_and_checks": ["Plane-wave PAW DFT in VASP 6.6.1, as the difference of total energies with and without a core hole, corrected on a surface for the hole's periodic images. Each functional takes the same structure, which r²SCAN+rVV10 in our DFT code relaxed, mostly from a learned potential's proposal. Each element's binding energies are tied to one measured line, so the functionals' agreement on their size shows little, and it's their changes between members that test them. The runs have a frozen core, and on our test molecules r²SCAN's 2p shifts of Al, Si, P and S were on average 6 to 7% larger than all-electron PySCF's, by up to 0.6 eV, and some metals' were off by as large a share or more. A small shift whose initial- and final-state parts nearly cancel can be off by a larger one. A member with unlike atoms of an element gives the sort that its note names. Unless the quantity names an element, that atom can be of another element from one member to the next, as the one that binds comes first. Outside metals each face has its own zero, its vacuum level, so a change of binding energy between faces includes that of their potentials, and spectra wouldn't show it as it stands. Members can differ in their site and coverage, and their own records have the known errors."], "members": [{"member": "TaCl5", "note": "2p3/2 of surface Al bonded to 3 N, and to Cl of the species; its sort is unchecked against measurements", "r²SCAN": 1.1, "HSE06": 1.13, "PBEsol": 1.02}, {"member": "Ta(NMe2)5", "note": "2p3/2 of surface Al bonded to 3 N, and to N of the species; the mean of 3 at 0.16 and 1 at 1.06 in r²SCAN; its sort is unchecked against measurements", "r²SCAN": 0.39, "HSE06": 0.42, "PBEsol": 0.34}], "agreement": {"margin": 0.1, "all methods": {"on_each_member's_sign": {"agree": 2, "disagree": 0}, "on_each_pair's_order": {"agree": 1, "disagree": 0}}, "HSE06 against r²SCAN": {"on_each_member's_sign": {"agree": 2, "disagree": 0}, "on_each_pair's_order": {"agree": 1, "disagree": 0}, "mean_difference": 0.03, "mean_absolute_difference_as_percent_of_the_mean_size": 4.0, "mean_absolute_difference_in_changes_between_members_as_percent_of_their_mean_size": 0.0}, "PBEsol against r²SCAN": {"on_each_member's_sign": {"agree": 2, "disagree": 0}, "on_each_pair's_order": {"agree": 1, "disagree": 0}, "mean_difference": -0.065, "mean_absolute_difference_as_percent_of_the_mean_size": 8.7, "mean_absolute_difference_in_changes_between_members_as_percent_of_their_mean_size": 4.2}}}]}